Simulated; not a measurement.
{"property": "hyperfine couplings of a paramagnetic defect, as ESR and ENDOR would see them", "host": "wurtzite AlN", "formula": "AlN", "defect": "B on a site of Al next to Ge on a site of Al", "symbol": "B_Al–Ge_Al", "charge": 0, "spin_S": "1/2", "method": "Every coupling is calculated by DFT, and not measured, in the plane-wave PAW program VASP 6.6.1 (a patched build), with the tensors as in Szász, Hornos, Marsman and Gali (Phys. Rev. B 88, 075202). Each is under its method's name: the screened hybrid HSE06; DD-PBE0, an unscreened hybrid with a share of 1/ε∞ = 0.236 of exact exchange (with ε∞ from r²SCAN in our DFT code); the meta-GGA r²SCAN; or the GGA PBEsol. With less exact exchange a trapped carrier tends to spread further. The cell has 160 sites, on r²SCAN's lattice from our DFT code, with the Γ point alone, a cutoff of 400 eV and the PAW files Al_GW, B, Ge_d_GW and N. The starting structure and the spin came from an earlier search over sites, shapes and spins, in r²SCAN and HSE06 in our DFT code. HSE06 relaxed it at that spin, aiming at forces under 0.05 eV/Å. Each method was then made self-consistent at that one structure and spin, from HSE06's orbitals. To show the one k-point's error, which is probably smaller in the hybrids, PBEsol was also run on a 2×2×2 Monkhorst–Pack mesh. The contact term includes VASP's perturbative term for the core's polarisation at B and N, which VASP finds with a GGA's potential in every method. It leaves out the frozen core's polarisation at Al and Ge. The calculation is scalar-relativistic, with no spin–orbit coupling, and so has no g shift and no orbital term. It has no vibrations either. Nuclear spins, moments and abundances are from EasySpin's table, after Stone (IAEA INDC(NDS)-0658 and 0650).", "lab_check": "For nuclei other than transition-metal guests' own, the method passed its check against 73 measured couplings of 45 centres: HSE06's median error in a coupling's size was 7%, with 65 within 30%. DD-PBE0's was 7%, r²SCAN's 10% and PBEsol's 19%. HSE06's median error in 16 measured quadrupole couplings' sizes was 8%, and 58 of 71 centres had the point group of their source's model. Signs weren't checked, and many of the measured values were read from abstracts or from others' tables. Another 8 measured centres have no finished calculation.", "known_error": "In tests in HSE06 on a few centres, the largest coupling of the atom with the most spin changed by up to 7% in a cell twice as large (5 centres, in SiC, AlN, Si₃N₄ and HfO₂), by up to 3% with a higher cutoff and finer grids (9 centres), and by under 1% when relaxed further (10). In the first two of those tests, weaker couplings changed by up to 11% and 6%. All of those were at the Γ point. For five more centres in smaller cells of InGaZnO₄, In₂O₃ and ZnO, three of them at a mean-value point, the higher cutoff and finer grids changed none by over 4%. In narrower gaps the spin reaches further, and the errors are larger: for Se⁺ in Si, in PBEsol, 512 sites on a mesh changed the nearest Si's coupling by about 20%, and a weaker one by over a factor of two. Each PAW file was tested on a few small radicals or free ions, against all-electron X2C in PySCF in the same functional, with the coupling's operator by our own code. Each isotope below has VASP's error in a for the worst test with s-like spin, and for the worst with pure p or d spin, whose a comes from polarisation alone, where there was such a test. Those errors are percentages of the all-electron HSE06 value, and a positive one lies on the side away from zero. With p or d spin, much of r²SCAN's and PBEsol's difference from HSE06 in a is this error in the core's treatment, so b and the atoms' spins compare the functionals more fairly. The field gradients weren't tested in that way. Quadrupole couplings of B, Zn, Ga, Ge and In may be somewhat off. Searching 61 defects again, with three times the random moves, found a lower state at 7 of their 183 stable charges (4%).", "definitions": "Couplings are for H = S·A·I, with the state's whole spin S, and include the sign of the isotope's magnetic moment. The isotropic part a is the contact term. The axial part b is half of the dipolar principal value of largest size, so an axial tensor has a + 2b along its axis and a − b across it. At g = 2, 28.0 MHz splits a line by 1 mT. Vzz is the electric field gradient's principal value of largest size, and η is |Vxx − Vyy|/|Vzz|. In the methods other than HSE06, b and Vzz are from the principal values whose axes lie nearest to HSE06's. An atom's spin is the net spin, in electrons, of all the space that is nearer to it than to any other atom, so a vacancy's is shared among its neighbours. The parts by angular momentum are those within its PAW sphere, which misses much of a diffuse orbital and can take in some of a neighbour's. Places are in Å from the defect's middle. They and the axes are in the Cartesian frame of the primitive cell below. A small v is a vacancy.", "notes": ["In the search this charge was never the lowest, at any Fermi level in the gap, so it would be seen only out of equilibrium, as after light or irradiation.", "The quadrupole coupling of Al may be somewhat too small, through its PAW file."], "structure_in_HSE06": {"in_words": "One Ge lies on a 4-fold site of Al, with 4 N at 1.95 to 2.08 Å. One B lies on a 4-fold site of Al, with 4 N at 1.58 to 1.69 Å. Those two atoms are 3.14 Å apart.", "atoms_as_element_x_y_z_spin": ["Ge 1.57 -0.08 0.00 0.29", "B -1.57 0.08 0.00 0.02", "N -0.32 -0.72 -0.58 0.21", "N -2.92 -0.71 -0.53 0.01", "N -1.52 1.66 -0.53 0.00", "N -1.51 0.08 1.69 0.00", "N 1.62 1.78 -0.58 0.00", "N 1.62 0.10 1.94 0.07", "N 3.33 -0.83 -0.65 0.18"]}, "spin_on_all_atoms_by_element": {"HSE06": {"Al": 0.14, "B": 0.02, "Ge": 0.29, "N": 0.55}, "DD-PBE0": {"Al": 0.14, "B": 0.02, "Ge": 0.29, "N": 0.55}, "r²SCAN": {"Al": 0.13, "B": 0.02, "Ge": 0.29, "N": 0.56}, "PBEsol": {"Al": 0.17, "B": 0.02, "Ge": 0.26, "N": 0.55}, "PBEsol on the mesh": {"Al": 0.14, "B": 0.02, "Ge": 0.28, "N": 0.57}}, "isotopes": {"⁷³Ge": {"I": "9/2", "γ/2π_MHz/T": -1.49, "Q_barn": -0.19, "natural_abundance_percent": 7.73, "tests_on_radicals": {"with s-like spin": {"all_electron_a_in_HSE06_MHz": -209, "VASP's_error_percent": {"HSE06": -3, "r²SCAN": -4, "PBEsol": 0}}, "with pure p spin": {"all_electron_a_in_HSE06_MHz": -60.2, "VASP's_error_percent": {"HSE06": -12, "r²SCAN": -18, "PBEsol": 1}}, "VASP's_error_in_b_in_HSE06_percent": -1}}, "¹¹B": {"I": "3/2", "γ/2π_MHz/T": 13.663, "Q_barn": 0.04059, "natural_abundance_percent": 80.1, "tests_on_radicals": {"with s-like spin": {"all_electron_a_in_HSE06_MHz": 375, "VASP's_error_percent": {"HSE06": 1, "r²SCAN": 2, "PBEsol": 4}}, "with pure p spin": {"all_electron_a_in_HSE06_MHz": -22.0, "VASP's_error_percent": {"HSE06": 99, "r²SCAN": -81, "PBEsol": 5}}, "VASP's_error_in_b_in_HSE06_percent": 2}}, "¹⁴N": {"I": "1", "γ/2π_MHz/T": 3.078, "Q_barn": 0.02044, "natural_abundance_percent": 99.632, "tests_on_radicals": {"with s-like spin": {"all_electron_a_in_HSE06_MHz": 127, "VASP's_error_percent": {"HSE06": 2, "r²SCAN": 13, "PBEsol": 5}}, "with pure p spin": {"all_electron_a_in_HSE06_MHz": 26.2, "VASP's_error_percent": {"HSE06": 6, "r²SCAN": 67, "PBEsol": 22}}, "VASP's_error_in_b_in_HSE06_percent": 3}}, "²⁷Al": {"I": "5/2", "γ/2π_MHz/T": 11.103, "Q_barn": 0.1466, "natural_abundance_percent": 100.0, "tests_on_radicals": {"with s-like spin": {"all_electron_a_in_HSE06_MHz": 640, "VASP's_error_percent": {"HSE06": -1, "r²SCAN": -5, "PBEsol": 0}}, "with pure p spin": {"all_electron_a_in_HSE06_MHz": -118, "VASP's_error_percent": {"HSE06": 4, "r²SCAN": 11, "PBEsol": -4}}, "VASP's_error_in_b_in_HSE06_percent": 0}}}, "about_the_shells": "No symmetry was imposed on the runs. The approximate point group has those of the crystal's operations that keep the nearby atoms within 0.07 Å (0.2 Å in a flexible network, if its bonds match), and the main spins and their couplings within 15%, in HSE06 or on a mesh if one was run. Spins and tensors are averaged over it, since the supercell and its k-point often have less symmetry than the defect. Where they split like nuclei by more than that, the group found is too low. A shell is the nuclei of one element that lie about as far from the defect's middle and whose principal values match within about 5% of the largest, by symmetry or by chance. Its values are their mean, and its place, neighbours and axis are those of one of them. Only the defect's own atoms, those with the most spin and the most strongly coupled are given, and none that lies nearly as close to the defect's image in the next cell. The values are for one frozen structure, whose spin can be gathered on fewer atoms than ESR finds. A real centre that hops or tunnels between like distortions shows their average, and one on another of the host's sites may differ.", "approximate_point_group": "C1", "shells": [{"nucleus": "⁷³Ge", "count": 1, "role": "the defect's own and the one with the most spin in HSE06", "place_Å": "1.57 -0.08 0.00", "neighbours": "4 N at 1.95 to 2.08 Å", "spin_on_each_atom": {"HSE06": 0.292, "DD-PBE0": 0.289, "r²SCAN": 0.288, "PBEsol": 0.261, "PBEsol on the mesh": 0.275}, "spin_in_its_sphere_in_HSE06": {"s": 0.152, "p": 0.049, "d": 0.011}, "isotropic_a_MHz": {"HSE06": -574, "DD-PBE0": -574, "r²SCAN": -568, "PBEsol": -543, "PBEsol on the mesh": -570}, "axial_b_MHz": {"HSE06": -8.75, "DD-PBE0": -8.66, "r²SCAN": -8.62, "PBEsol": -6.1, "PBEsol on the mesh": -6.5}, "principal_values_in_HSE06_MHz": [-591, -567, -562], "axis_of_b_in_HSE06": "0.07 0.98 0.16", "quadrupole_coupling_eQVzz/h_MHz": {"HSE06": 26.9, "DD-PBE0": 26.6, "r²SCAN": 25.2, "PBEsol": 17.3, "PBEsol on the mesh": 20.0}, "η_in_HSE06": 0.1}, {"nucleus": "¹¹B", "count": 1, "role": "the defect's own", "place_Å": "-1.57 0.08 0.00", "from_the_nearest_atom_with_the_most_spin_Å": 3.14, "neighbours": "4 N at 1.58 to 1.69 Å", "spin_on_each_atom": {"HSE06": 0.022, "DD-PBE0": 0.022, "r²SCAN": 0.023, "PBEsol": 0.021, "PBEsol on the mesh": 0.021}, "spin_in_its_sphere_in_HSE06": {"s": 0.005, "p": 0.01}, "isotropic_a_MHz": {"PBEsol": 24.9, "PBEsol on the mesh": 18.0}, "core's_part_of_a_in_HSE06_MHz": -1.18, "axial_b_MHz": {"HSE06": 2.76, "DD-PBE0": 2.76, "r²SCAN": 2.91, "PBEsol": 2.4, "PBEsol on the mesh": 2.6}, "principal_values_in_HSE06_MHz": [29.5, 21.5, 21.0], "axis_of_b_in_HSE06": "-0.57 0.60 0.56", "quadrupole_coupling_eQVzz/h_MHz": {"HSE06": -0.44, "DD-PBE0": -0.44, "r²SCAN": -0.44, "PBEsol": -0.38, "PBEsol on the mesh": -0.41}, "η_in_HSE06": 0.88}, {"nucleus": "¹⁴N", "count": 1, "place_Å": "-0.32 -0.72 -0.58", "from_the_nearest_atom_with_the_most_spin_Å": 2.08, "neighbours": "1 B at 1.58 Å, 2 Al at 1.93 to 1.95 Å and 1 Ge at 2.08 Å", "spin_on_each_atom": {"HSE06": 0.212, "DD-PBE0": 0.212, "r²SCAN": 0.215, "PBEsol": 0.193, "PBEsol on the mesh": 0.204}, "spin_in_its_sphere_in_HSE06": {"s": 0.033, "p": 0.14}, "isotropic_a_MHz": {"HSE06": 97.3, "DD-PBE0": 97.1, "r²SCAN": 101, "PBEsol": 86.6, "PBEsol on the mesh": 85.7}, "core's_part_of_a_in_HSE06_MHz": -9.14, "axial_b_MHz": {"HSE06": 10.5, "DD-PBE0": 10.5, "r²SCAN": 10.7, "PBEsol": 9.23, "PBEsol on the mesh": 10.0}, "principal_values_in_HSE06_MHz": [118, 87.0, 86.6], "axis_of_b_in_HSE06": "0.93 0.13 0.33", "quadrupole_coupling_eQVzz/h_MHz": {"HSE06": -1.15, "DD-PBE0": -1.15, "r²SCAN": -1.19, "PBEsol": -1.15, "PBEsol on the mesh": -1.07}, "η_in_HSE06": 0.72}, {"nucleus": "¹⁴N", "count": 1, "place_Å": "3.33 -0.83 -0.65", "from_the_nearest_atom_with_the_most_spin_Å": 2.03, "neighbours": "3 Al at 1.85 to 1.89 Å and 1 Ge at 2.03 Å", "spin_on_each_atom": {"HSE06": 0.176, "DD-PBE0": 0.177, "r²SCAN": 0.179, "PBEsol": 0.163, "PBEsol on the mesh": 0.173}, "spin_in_its_sphere_in_HSE06": {"s": 0.027, "p": 0.104}, "isotropic_a_MHz": {"HSE06": 82.1, "DD-PBE0": 82.1, "r²SCAN": 85.5, "PBEsol": 76.9, "PBEsol on the mesh": 73.7}, "core's_part_of_a_in_HSE06_MHz": -6.55, "axial_b_MHz": {"HSE06": 7.79, "DD-PBE0": 7.81, "r²SCAN": 7.94, "PBEsol": 6.89, "PBEsol on the mesh": 7.65}, "principal_values_in_HSE06_MHz": [97.7, 74.5, 74.2], "axis_of_b_in_HSE06": "0.95 -0.12 -0.30", "quadrupole_coupling_eQVzz/h_MHz": {"HSE06": 1.44, "DD-PBE0": 1.44, "r²SCAN": 1.47, "PBEsol": 1.49, "PBEsol on the mesh": 1.37}, "η_in_HSE06": 0.2}, {"nucleus": "²⁷Al", "count": 1, "place_Å": "4.80 0.09 0.00", "from_the_nearest_atom_with_the_most_spin_Å": 3.24, "neighbours": "4 N at 1.85 to 1.90 Å", "spin_on_each_atom": {"HSE06": 0.02, "DD-PBE0": 0.02, "r²SCAN": 0.019, "PBEsol": 0.021, "PBEsol on the mesh": 0.018}, "spin_in_its_sphere_in_HSE06": {"s": 0.004, "p": 0.005, "d": 0.003}, "isotropic_a_MHz": {"PBEsol": 43.2, "PBEsol on the mesh": 29.9}, "axial_b_MHz": {"HSE06": 2.78, "DD-PBE0": 2.79, "r²SCAN": 2.79, "PBEsol": 2.61, "PBEsol on the mesh": 2.47}, "principal_values_in_HSE06_MHz": [43.6, 35.3, 35.2], "axis_of_b_in_HSE06": "0.33 0.70 0.63", "quadrupole_coupling_eQVzz/h_MHz": {"HSE06": 2.1, "DD-PBE0": 2.11, "r²SCAN": 2.05, "PBEsol": 1.97, "PBEsol on the mesh": 2.03}, "η_in_HSE06": 0.55}, {"nucleus": "²⁷Al", "count": 1, "caution": "Some of these results are doubtful; see the notes after them.", "place_Å": "-4.55 0.10 0.00", "from_the_nearest_atom_with_the_most_spin_Å": 6.12, "neighbours": "4 N at 1.88 to 1.90 Å", "spin_on_each_atom": {"HSE06": 0.012, "DD-PBE0": 0.012, "r²SCAN": 0.012, "PBEsol": 0.014, "PBEsol on the mesh": 0.009}, "spin_in_its_sphere_in_HSE06": {"s": 0.004, "p": 0.003}, "isotropic_a_MHz": {"HSE06": 37.8, "DD-PBE0": 38.1, "r²SCAN": 40.7, "PBEsol": 48.0, "PBEsol on the mesh": 23.0}, "axial_b_MHz": {"HSE06": 1.12, "DD-PBE0": 1.12, "r²SCAN": 1.18, "PBEsol": 1.27, "PBEsol on the mesh": 0.62}, "principal_values_in_HSE06_MHz": [40.0, 36.9, 36.5], "axis_of_b_in_HSE06": "-0.21 0.84 0.50", "quadrupole_coupling_eQVzz/h_MHz": {"HSE06": 2.18, "DD-PBE0": 2.18, "r²SCAN": 2.14, "PBEsol": 2.13, "PBEsol on the mesh": 2.1}, "η_in_HSE06": 0.55, "notes_on_the_results": {"caution": ["Between the one k-point and the mesh, PBEsol differs by over a third in this shell's largest hyperfine coupling, so every method is rough there."]}}, {"nucleus": "¹⁴N", "count": 1, "place_Å": "1.62 0.10 1.94", "from_the_nearest_atom_with_the_most_spin_Å": 1.95, "neighbours": "3 Al at 1.88 to 1.90 Å and 1 Ge at 1.95 Å", "spin_on_each_atom": {"HSE06": 0.066, "DD-PBE0": 0.066, "r²SCAN": 0.067, "PBEsol": 0.065, "PBEsol on the mesh": 0.068}, "spin_in_its_sphere_in_HSE06": {"s": 0.01, "p": 0.036}, "isotropic_a_MHz": {"HSE06": 31.0, "DD-PBE0": 31.1, "r²SCAN": 33.5, "PBEsol": 32.2, "PBEsol on the mesh": 32.2}, "core's_part_of_a_in_HSE06_MHz": -2.26, "axial_b_MHz": {"HSE06": 2.96, "DD-PBE0": 2.98, "r²SCAN": 3.05, "PBEsol": 2.72, "PBEsol on the mesh": 2.88}, "principal_values_in_HSE06_MHz": [37.0, 28.2, 28.0], "axis_of_b_in_HSE06": "0.03 0.39 0.92", "quadrupole_coupling_eQVzz/h_MHz": {"HSE06": 1.56, "DD-PBE0": 1.56, "r²SCAN": 1.58, "PBEsol": 1.57, "PBEsol on the mesh": 1.48}, "η_in_HSE06": 0.22}, {"nucleus": "²⁷Al", "count": 1, "place_Å": "1.62 1.89 2.50", "from_the_nearest_atom_with_the_most_spin_Å": 3.18, "neighbours": "4 N at 1.88 to 1.89 Å", "spin_on_each_atom": {"HSE06": 0.009, "DD-PBE0": 0.009, "r²SCAN": 0.009, "PBEsol": 0.01, "PBEsol on the mesh": 0.011}, "spin_in_its_sphere_in_HSE06": {"s": 0.002, "p": 0.003, "d": 0.001}, "isotropic_a_MHz": {"HSE06": 16.4, "DD-PBE0": 16.5, "r²SCAN": 17.4, "PBEsol": 18.6, "PBEsol on the mesh": 15.7}, "axial_b_MHz": {"HSE06": 1.37, "DD-PBE0": 1.37, "r²SCAN": 1.39, "PBEsol": 1.26, "PBEsol on the mesh": 1.43}, "principal_values_in_HSE06_MHz": [19.1, 15.1, 15.0], "axis_of_b_in_HSE06": "-0.04 1.00 -0.09", "quadrupole_coupling_eQVzz/h_MHz": {"HSE06": 1.56, "DD-PBE0": 1.56, "r²SCAN": 1.52, "PBEsol": 1.5, "PBEsol on the mesh": 1.51}, "η_in_HSE06": 0.84}], "agreement_between_methods": {"about": "Each is against HSE06. The overlap is 1 − Σ|s − s′|/Σ(|s| + |s′|) over all atoms, and is 1 where their spins are the same. The counts and the mean are over the shells above that have a principal value of 5 MHz or more in HSE06, and the mean is of the changes' sizes, in the principal value whose axis lies nearest to that of HSE06's largest. DD-PBE0 has nearly HSE06's share of exact exchange in this host, so their agreement is little test.", "DD-PBE0": {"overlap_of_the_atoms'_spins": 1.0, "shells_with_the_same_sign_of_a": "8 of 8", "same_strongest_shell": true, "mean_change_in_the_largest_principal_value_percent": 0}, "r²SCAN": {"overlap_of_the_atoms'_spins": 0.98, "shells_with_the_same_sign_of_a": "8 of 8", "same_strongest_shell": true, "mean_change_in_the_largest_principal_value_percent": 5}, "PBEsol": {"overlap_of_the_atoms'_spins": 0.93, "shells_with_the_same_sign_of_a": "8 of 8", "same_strongest_shell": true, "mean_change_in_the_largest_principal_value_percent": 9}}, "host_crystal": {"space_group": "P6_3mc", "primitive_cell_Å": ["3.1071 0.0000 0.0000", "-1.5536 2.6908 0.0000", "0.0000 0.0000 4.9789"], "supercell_matrix": [[-4, 0, 0], [1, -2, 2], [2, 5, 0]], "nearest_image_Å": 12.4}, "run_times": ["a rough start in PBEsol or PBEsol+U, an HSE06 relaxation, and the couplings in HSE06 and then in the three other methods, and in PBEsol on a mesh, in VASP (160 atoms): 5,780 s on 16 vCPUs (AMD EPYC)."]}